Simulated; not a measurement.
{"formula": "KGeH2F8", "space_group": "P-1", "property": "magnetic ground state among collinear orders", "method": {"name": "r²SCAN", "program": "dft", "known_error": "On insulators without a U in our tests, it told rightly whether a magnet has a net moment or is an antiferromagnet in 124 of 135, missed measured ordered moments by 0.4 μB on average, and gave an order to 9 of 22 that really have none. Its competing phases and elements may have used any of our builds. Put on one zero, their energies agreed within 0.13 meV per atom in nine of ten, but about one magnetic run in fifty ended in another state."}, "notes": ["The moments are spins alone, and a site's is that within a sphere whose radius is about 0.4 of its atom's shortest bond.", "A label such as F2 counts that element's sites, in the structure's order.", "Where the moments lie on non-metals, the gap in r²SCAN can be far narrower than a hybrid functional's."], "caution": "Some of these results are doubtful; see the notes after them.", "values": {"magnetic_order": "ferromagnetic", "kind_of_order_is_decided_in_this_method": false, "net_moment_μB_per_formula_unit": 1.0, "magnetisation_T": 0.073, "site_moments_μB": {"F2": 0.45}, "list_of_orders": [{"order": "parallel spins", "energy_meV_per_magnetic_atom": 0}, {"order": "spins opposed in none of the F2–F2 pairs at 3.81 Å, none at 4.59 Å and all at 5.88 Å", "energy_meV_per_magnetic_atom": 0.0}, {"order": "spins opposed in none of the F2–F2 pairs at 3.81 Å, all at 4.59 Å and none at 5.88 Å", "energy_meV_per_magnetic_atom": 0.1}, {"order": "spins opposed in none of the F2–F2 pairs at 3.81 Å, all at 4.59 Å and all at 5.88 Å", "energy_meV_per_magnetic_atom": 0.1}]}, "structure": {"cell": {"a": 5.101, "b": 4.752, "c": 6.83, "alpha": 83.76, "beta": 90.35, "gamma": 76.43}, "sites": [["K", "1a", 0, 0, 0], ["Ge", "1g", 0, 0.5, 0.5], ["H", "2i", 0.4518, 0.1931, 0.2887], ["F", "2i", 0.048, 0.5217, 0.7535], ["F", "2i", 0.1091, 0.8523, 0.4264], ["F", "2i", 0.3402, 0.3081, 0.4866], ["F", "2i", 0.5009, 0.1304, 0.1638]], "relaxed_in": "r²SCAN", "starting_structure": "a calculated one from the Alexandria database"}, "ground_state": {"method": "r²SCAN", "program": "dft", "energy_above_hull_meV_per_atom": 64}, "notes_on_the_results": {"notes": ["By their coarse meshes of k-points, the list's energies can be several meV off.", "The lowest orders that were compared lie within 1 meV per magnetic atom of each other, so in this method the crystal would order only below about 10 K, if at all, unless other pairs of spins couple more strongly.", "The crystal's relaxation moved far from the starting structure.", "The magnetic order is undecided, since the lowest states are too close to rank with confidence. One of them has opposed spins and no net moment, and the values are for another.", "This is the lowest state found from 22 collinear starts. The list's distances and energies, per magnetic atom, are from rougher runs with fewer k-points, on the structure relaxed from parallel spins. With the full k-points, and relaxed only where that promised a gain, the best other state lies within 0.1 meV per magnetic atom of it. In the rougher runs, an opposed order at +0.3 meV per magnetic atom has a gap in r²SCAN that is 0.06 eV wider than parallel spins'. The list leaves out further states, from +0.2 up. The atoms that count as magnetic here are 1/4 of the F."]}}